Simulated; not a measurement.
{"formula": "Li6NiBr8", "space_group": "Fm-3m", "property": "band gap", "method": {"name": "HSE06, without phonons or spin–orbit coupling", "program": "dft", "known_error": "In our tests on 44 magnetic insulators of 3d metals, HSE06 missed the measured gap, mostly an edge of absorption, by 0.7 eV on average, and was usually too wide."}, "notes": ["Whether the gap is direct is judged in the zone of the magnetic cell, which is twice as large as the crystal's primitive cell and folds its bands.", "Excitations within a partly filled d shell can absorb light far below this gap.", "The remaining notes are on the crystal's structure and ground state.", "r²SCAN+U can choose the wrong magnetic order, or give one to a crystal that really has none."], "structure": {"cell": {"a": 10.906}, "sites": [["Li", "24d", 0, 0.25, 0.25], ["Ni", "4a", 0, 0, 0], ["Br", "8c", 0.25, 0.25, 0.25], ["Br", "24e", 0.2374, 0, 0]], "relaxed_in": "r²SCAN+U (U = 2.4 eV on Ni)", "starting_structure": "a calculated one, made by putting other elements into a structure from the Materials Project or the Crystallography Open Database and relaxing it with the learned potential PET-OMat"}, "values": {"band_gap_eV": 3.7, "gap_type": "indirect", "least_direct_gap_eV": 3.8, "sizes_of_the_largest_moments_within_atomic_spheres_μB": {"Ni": 1.66}}, "ground_state": {"method": "r²SCAN+U", "program": "dft", "energy_above_hull_meV_per_atom": 8, "band_gap_eV": 2.79, "magnetic_order": "antiferromagnetic"}, "run_times": {"this_property": ["HSE06 single point with band energies (30 atoms, 18 k-points, bands at 6 k-points, spin-polarised): 28 s on 32 vCPUs (Intel Xeon)."]}}